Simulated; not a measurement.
{"formula": "TiRuTe", "space_group": "F-43m", "property": "Mössbauer parameters", "of": {"nucleus": "99Ru"}, "method": {"name": "r²SCAN", "program": "dft", "known_error": "In our tests its isomer shifts missed 11 measured ones by 0.06 mm/s on average, of a range of 1.9."}, "notes": ["The parameters are for atoms at rest. Velocities are for the γ ray of 89.4 keV.", "The isomer shift is against Ru metal, from the density at the nucleus by a straight line that is fitted to the measured shifts of 11 sites. Four of those are complex ions, which we calculated in salts of our own choice.", "The values leave out spin–orbit coupling."], "caution": "The crystal's structure or ground state is in some doubt; see the notes after the results.", "values": {"sites": {"Ru": {"isomer_shift_mm_per_s": -0.42, "quadrupole_coupling_mm_per_s": 0}}}, "structure": {"cell": {"a": 6.103}, "sites": [["Ti", "4a", 0, 0, 0], ["Ru", "4c", 0.25, 0.25, 0.25], ["Te", "4b", 0.5, 0.5, 0.5]], "relaxed_in": "r²SCAN", "starting_structure": "a calculated one from the Open Quantum Materials Database"}, "ground_state": {"method": "r²SCAN", "program": "dft", "energy_above_hull_meV_per_atom": 40, "magnetic_order": "none"}, "notes_on_the_results": {"notes": ["By Löwdin's projections, Ru's d orbitals hold 7.73 electrons. These counts move charge from anions to cations, so they compare only between sites with like neighbours, and to about 0.03 electron.", "The remaining notes are on the crystal's structure and ground state.", "Without spin–orbit coupling, a narrow gap in r²SCAN of a compound of Sb, Te, Hg or Tl can be too wide as well as too narrow."]}, "run_times": {"this_property": ["r²SCAN single point with electric field gradients (3 atoms, 9×9×9 k-mesh): 4 s on 4 vCPUs (AMD EPYC).", "r²SCAN single point (3 atoms, 9×9×9 k-mesh): 5 s on 4 vCPUs (AMD EPYC).", "Together these used 36 vCPU-seconds."]}}